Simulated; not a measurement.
{"formula": "K2CrU2Se6", "space_group": "C2/m", "property": "relaxed structure and formation energy", "method": {"name": "r²SCAN+rVV10", "program": "dft", "known_error": "On compounds of Pa to Cm in our tests, with or without rVV10, it missed over 50 measured formation enthalpies by 0.07 to 0.08 eV per atom and 147 volumes by 2.2% on average. Its competing phases and elements may have used any of our builds. Put on one zero, their energies agreed within 0.13 meV per atom in nine of ten, but about one magnetic run in fifty ended in another state."}, "notes": ["A learned potential took the relaxation's first steps, and DFT finished it. No distortion of lower symmetry was looked for, except any that an order of spins or orbitals brings, so the crystal may be unstable against one.", "The values with spin–orbit coupling rest on a further run, with no atom moved and the spins started along c. All the others leave it out. With Pa to Cm we haven't tested the coupling's effect on the formation energy against measurement, and it can differ much between functionals and between programs.", "The hull is built from a list of measured and predicted phases of these elements, in the same method. Most of those were relaxed by a learned potential and then loosely by DFT, which in a few left the potential's cell as it was.", "In our tests the cohesive energies of 22 transition metals missed by 0.4 eV per atom on average, and a compound carries its elements' errors in proportion.", "In our tests the cohesive energies of Th to Cm missed by up to 1 eV per atom.", "A label such as Se1 counts that element's sites, in the structure's order.", "The formation energy is relative to bcc K, antiferromagnetic bcc Cr, α-U and trigonal Se.", "Our list of phases has no other structure of this formula, so none was compared.", "A partly filled 5f shell has several states in r²SCAN, and a calculation can end in one that is up to 0.1 eV per atom above the lowest, with another gap and another ranking of the magnetic orders.", "The moments on uranium are the spins alone, without the orbital moment, which opposes the spin and is usually as large or larger. The real moments on uranium, and their order, may be quite different, or they may vanish.", "Uranium has no stable isotope, so this crystal is radioactive.", "Its two gaps alone don't show whether spin–orbit coupling has inverted the bands.", "r²SCAN+rVV10 can choose the wrong magnetic order, or give one to a crystal that really has none."], "caution": "Some of these results are doubtful; see the notes after them.", "values": {"formation_energy_eV_per_atom": -1.392, "energy_above_hull_meV_per_atom": 59, "cohesive_energy_eV_per_atom": 4.47, "band_gap_eV": 0.06, "gap_is_direct": false, "least_direct_gap_eV": 0.1, "density_g_per_cm3": 5.48, "volume_Å3_per_atom": 29.78, "magnetic_order": "ferromagnetic", "kind_of_order_is_decided_in_this_method": false, "net_moment_μB_per_formula_unit": 8.0, "formation_energy_with_spin_orbit_eV_per_atom": -1.39, "band_gap_with_spin_orbit_eV": 0.08, "dimensions_of_bonding": 3, "is_polar": false, "nearest_neighbours_Å": {"Cr–Se": 2.64, "U–Se": 2.86, "K–Se": 3.26}, "neighbours": {"K": "6 Se (2 at 3.26, 2 at 3.28 and 2 at 3.34 Å) [KSe₆ octahedron, angles 70 to 105°]", "Cr": "6 Se (2 at 2.64 and 4 at 2.65 Å) [CrSe₆ octahedron]", "U": "6 Se (4 at 2.86 and 2 at 2.90 Å) [USe₆ octahedron, angles 80 to 95°]", "Se1": "1 Cr at 2.64 Å, 2 U at 2.86 Å and 2 K at 3.26 Å", "Se2": "1 Cr at 2.65 Å, 2 U at 2.86 and 2.90 Å and 2 K at 3.28 and 3.34 Å"}, "shortest_distances_of_other_pairs_Å": {"Cr–U": 3.99}, "lowest_mixture_of_other_formulas": [{"formula": "K2USe3", "space_group": "C2/m", "share_of_atoms": 0.545, "formation_energy_eV_per_atom": -1.606, "structure_is_by_analogy": true}, {"formula": "CrUSe3", "space_group": "Cmcm", "share_of_atoms": 0.455, "formation_energy_eV_per_atom": -1.265, "structure_is_by_analogy": true}], "energy_above_that_mixture_meV_per_atom": 59}, "structure": {"cell": {"a": 7.112, "b": 12.001, "c": 8.052, "beta": 107.58}, "sites": [["K", "4g", 0, 0.1726, 0], ["Cr", "2c", 0, 0, 0.5], ["U", "4h", 0, 0.3328, 0.5], ["Se", "4i", 0.2383, 0, 0.3039], ["Se", "8j", 0.2237, 0.1541, 0.7]], "relaxed_in": "r²SCAN+rVV10", "before_relaxation": {"source": "a calculated one from the Alexandria database", "space_group": "C2/m", "cell": {"a": 7.023, "b": 12.118, "c": 8.222, "beta": 106.64}, "sites": [["K", "4g", 0, 0.1675, 0], ["Cr", "2c", 0, 0, 0.5], ["U", "4h", 0, 0.3326, 0.5], ["Se", "4i", 0.2479, 0, 0.3091], ["Se", "8j", 0.2293, 0.1608, 0.6975]]}}, "notes_on_the_results": {"notes": ["Through its 6 Se, Cr shares edges with 6 U. Through its 6 Se, U shares edges with 3 Cr and 3 U. That count leaves out K.", "The magnetic order is undecided, since the lowest states are too close to rank with confidence.", "The band gap is indirect, from a point near k = (0.11, 1, 0.13) to the zone-boundary point k = (0.5, 0.5, −0.5). Both edges of the gap belong to the majority spin. The least direct gap within one spin lies at the zone-boundary point k = (0.5, 0.5, −0.5). r²SCAN puts the filled 5f levels of uranium too high and the empty ones too low, so the real gap may be much wider than r²SCAN's. Here k is in the reciprocal axes of the conventional cell."]}, "run_times": {"relaxation_and_ground_state": ["The learned potential PET-OMat, first guess at the structure, which DFT may not use (11 atoms): 12 s on 4 vCPUs (AMD EPYC).", "r²SCAN+rVV10 single point (11 atoms, 30 k-points, spin-polarised): 2.6 min on 4 vCPUs (Intel Xeon).", "r²SCAN+rVV10 single point, 15 runs (spin-polarised): from 47 s (22 atoms, 48 k-points, light settings) to 5.7 min (22 atoms, 144 k-points) on 16 vCPUs (Intel Xeon), summing to 38 min.", "r²SCAN+rVV10 single point (44 atoms, 36 k-points, spin-polarised, light settings): 19 min on 32 vCPUs (Intel Xeon).", "r²SCAN+rVV10 relaxation (11 atoms, 135 k-points, spin-polarised, 7 steps): 8.6 min on 16 vCPUs (Intel Xeon).", "r²SCAN+rVV10 relaxation (22 atoms, 32 k-points, spin-polarised, 7 steps): 38 min on 32 vCPUs (Intel Xeon).", "r²SCAN+rVV10 single point, 4 runs (spin-polarised): from 32 s (11 atoms, 100 k-points, light settings) to 7.1 min (22 atoms, 144 k-points) on 16 vCPUs (Intel Xeon), summing to 9.3 min.", "r²SCAN+rVV10 relaxation, with its SCF unconverged (22 atoms, 32 k-points, spin-polarised): 9.7 min on 16 vCPUs (Intel Xeon).", "r²SCAN+rVV10 single point with band energies, 4 runs (11 atoms, spin-polarised): from 1.7 min (100 k-points, bands at 17 k-points) to 12 min (288 k-points, bands at 48 k-points) on 16 vCPUs, summing to 25 min.", "r²SCAN+rVV10+SOC single point with band energies, 2 runs (11 atoms, 100 k-points): 1.8 min (bands at 17 k-points) and 2.2 min (with a search for the band edges over many further k-points) on 16 vCPUs (Intel Xeon).", "Together these used 56 vCPU-hours."]}}